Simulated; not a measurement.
{"formula": "CrV3Sb2(PO4)6", "space_group": "P1", "property": "band gap and magnetic moments under pressure", "method": {"name": "r²SCAN+U (U = 1 eV on Cr and 1 eV on V), from cells of slightly less and more volume with the shape and atoms relaxed, at 0 K", "program": "dft", "known_error": "In our tests of r²SCAN on nine mostly stiff crystals without moments, the gap's dE/d ln V was on average 1.0 eV from the measured one and its dE/dP 7 meV per GPa, though a soft crystal's error per GPa can be many times that, and those tests say nothing of a magnet's slopes."}, "notes": ["The slopes leave out spin–orbit coupling, which can change them.", "The remaining notes are on the crystal's structure and ground state.", "In our tests on oxides, the gap in r²SCAN with a U missed measured ones by 0.5 eV on average, and was about as often too wide as too narrow.", "r²SCAN+U can choose the wrong magnetic order, or give one to a crystal that really has none.", "With a U, an order of the d orbitals can distort a crystal far more than it really does."], "caution": "Some of these results are doubtful; see the notes after them.", "structure": {"cell": {"a": 8.549, "b": 8.563, "c": 8.835, "alpha": 61.43, "beta": 89.93, "gamma": 60.08}, "sites": [["Cr", "1a", 0, 0, 0], ["V", "1a", 0.2933, 0.4115, 0.8842], ["V", "1a", 0.5025, 0.9981, 0.4993], ["V", "1a", 0.7955, 0.4113, 0.3851], ["Sb", "1a", 0.1326, 0.7327, 0.4047], ["Sb", "1a", 0.6333, 0.7327, 0.9071], ["P", "1a", 0.1127, 0.4894, 0.2011], ["P", "1a", 0.188, 0.913, 0.7019], ["P", "1a", 0.3987, 0.9113, 0.1996], ["P", "1a", 0.6154, 0.1976, 0.7032], ["P", "1a", 0.6896, 0.199, 0.2015], ["P", "1a", 0.9002, 0.4839, 0.7054], ["O", "1a", 0.0388, 0.1194, 0.5292], ["O", "1a", 0.0689, 0.5017, 0.7101], ["O", "1a", 0.0948, 0.6874, 0.1962], ["O", "1a", 0.1404, 0.511, 0.0248], ["O", "1a", 0.1673, 0.9047, 0.8761], ["O", "1a", 0.2127, 0.7222, 0.7055], ["O", "1a", 0.2159, 0.9023, 0.1987], ["O", "1a", 0.2767, 0.2942, 0.3706], ["O", "1a", 0.3515, 0.1132, 0.0276], ["O", "1a", 0.3866, 0.8883, 0.6998], ["O", "1a", 0.4301, 0.3596, 0.7103], ["O", "1a", 0.4384, 0.8987, 0.3744], ["O", "1a", 0.5334, 0.3225, 0.0298], ["O", "1a", 0.5568, 0.714, 0.2065], ["O", "1a", 0.5853, 0.0294, 0.6996], ["O", "1a", 0.6477, 0.3157, 0.5282], ["O", "1a", 0.6676, 0.0591, 0.377], ["O", "1a", 0.7262, 0.3523, 0.2088], ["O", "1a", 0.73, 0.6827, 0.7055], ["O", "1a", 0.7813, 0.053, 0.875], ["O", "1a", 0.841, 0.5121, 0.5284], ["O", "1a", 0.881, 0.0222, 0.1969], ["O", "1a", 0.9223, 0.518, 0.209], ["O", "1a", 0.9282, 0.2896, 0.8758]], "relaxed_in": "r²SCAN+U (U = 1 eV on Cr and 1 eV on V)", "starting_structure": "a calculated one from the Materials Project"}, "values": {"gap_slope_with_pressure_meV_per_GPa": null, "gap_slope_with_log_volume_eV": null, "least_direct_gap_slope_with_log_volume_eV": null, "log_moment_slope_with_log_volume": 0.02, "hydrostatic_bulk_modulus_GPa": 79.2}, "ground_state": {"method": "r²SCAN+U", "program": "dft", "energy_above_hull_meV_per_atom": 54, "band_gap_eV": 1.43, "band_gap_with_spin_orbit_eV": 1.42, "magnetic_order": "ferrimagnetic", "kind_of_order_is_decided_in_this_method": false}, "notes_on_the_results": {"notes": ["With 2% less and more volume (steps of 0.02 in ln V), and the shape and atoms relaxed, in the same magnetic order, the pressure changes by +1.69 and −1.48 GPa, which is a bulk modulus of 79.2 GPa. Each 1% of volume changes a by 0.20%, b by 0.21% and c by 0.47%, and the angles too.", "The r²SCAN+U gap changes by +13 meV when squeezed and by −3 meV when stretched. Those make no single slope. The squeezed side alone gives a dE/d ln V of −0.67 eV and the stretched side −0.14, and neither counts as a result.", "The least direct gap changes by +13 meV when squeezed and by −3 meV when stretched. Those make no single slope. The squeezed side alone gives a dE/d ln V of −0.66 eV and the stretched side −0.13, and neither counts as a result.", "The integral of the spin density's size, which is 0.26 μB per atom, changes by −0.04% when squeezed and by +0.06% when stretched, so d ln m/d ln V is 0.02. The net moment doesn't change.", "Its elastic constants didn't settle whether the structure is mechanically stable, and these results are for it with its symmetry kept.", "The remaining notes are on the crystal's structure and ground state.", "The crystal's relaxation began in space group R3 with 36 atoms in the primitive cell, and didn't keep that symmetry.", "The magnetic order is undecided, since the lowest states are too close to rank with confidence."]}, "run_times": {"this_property": ["r²SCAN+U relaxation in a fixed cell, 11 runs (36 atoms, 108 k-points, spin-polarised): from 4.3 min (4 steps) to 38 min (17 steps) on 16 vCPUs, summing to 2.9 h.", "r²SCAN+U single point with band energies, 3 runs (36 atoms, 108 k-points, bands at 48 k-points, spin-polarised): 83 s to 5.2 min each on 16 vCPUs, summing to 11 min.", "Together these used 49 vCPU-hours."]}}